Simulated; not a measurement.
{"formula": "Na2RhF6", "space_group": "P4_2/mnm", "property": "orbital make-up of the electronic states", "method": {"name": "r²SCAN, with Löwdin's projections of the states", "program": "our DFT code", "known_error": "In our tests on 61 crystals, our DFT code and VASP agreed within 0.05 eV on a centre and 1 point on a share nine times in ten, but another choice of orbitals often changes a share by 10 to 60% of itself, and typically moves a centre by 0.1 eV, or by 0.3 for an early metal's d and 0.7 for a metal's p."}, "notes": ["Our DFT code projects the states on free atoms' orbitals, made orthogonal by Löwdin's method, and our own script averages over energy, so counts and shares are approximate.", "A shell's centre is the mean energy of the middle 80% of its filled states, over all its element's atoms, and its marks are the means around their 10% and 90% points. Its count includes its share of the bonds, so a formally empty shell has one too.", "What a shell has below the lowest energy that is counted, as in the 2s bands of N, O and F, is left out, so its count can be short.", "Energies are from the valence-band top, and states are counted down to −12 eV. A shell may have gaps between its marks, so its centre is a mean and needn't be a level. Weight in a distant band can pull a mark far out, and the centre too.", "The shares of the highest filled and the lowest empty state are means over any states that are degenerate with them. Those within 0.3 eV can differ, since a flatter band nearby can outweigh that state.", "The rest of the states lies in shells that aren't named, such as most elements' outer s, or in no orbital, as between the atoms. Most metals' empty p shells aren't projected on, so their neighbours' counts and shares take in part of that weight.", "The remaining notes are on the crystal's structure and ground state.", "r²SCAN can choose the wrong magnetic order, or give one to a crystal that really has none."], "caution": "The crystal's structure or ground state is in some doubt; see the notes after the results.", "structure": {"cell": {"a": 4.981, "c": 9.961}, "sites": [["Na", "4e", 0, 0, 0.3338], ["Rh", "2a", 0, 0, 0], ["F", "4f", 0.27, 0.27, 0], ["F", "8j", 0.3152, 0.3152, 0.3571]], "relaxed_in": "r²SCAN", "starting_structure": "a calculated one from the Alexandria database"}, "values": {"filled_shells": {"Rh 4d": {"electrons_per_atom": 6.6, "centre_eV": -3.27, "lower_mark_eV": -6.2, "upper_mark_eV": -0.1}, "F 2p": {"electrons_per_atom": 5.6, "centre_eV": -3.58, "lower_mark_eV": -5.6, "upper_mark_eV": -2.1}}, "shares_within_0.3_eV_of_the_valence_band_top_percent": {"Rh 4d": 63, "F 2p": 35, "the rest": 2}, "shares_within_0.3_eV_of_the_conduction_band_bottom_percent": {"Rh 4d": 68, "F 2p": 31, "the rest": 1}, "shares_of_the_highest_filled_state_percent": {"Rh 4d": 61, "F 2p": 38, "the rest": 1}, "shares_of_the_lowest_empty_state_percent": {"Rh 4d": 68, "F 2p": 31, "the rest": 2}}, "ground_state": {"method": "r²SCAN", "program": "our DFT code", "energy_above_hull_meV_per_atom": 0, "magnetic_order": "antiferromagnetic", "kind_of_order_is_decided_in_this_method": false}, "notes_on_the_results": {"notes": ["The remaining notes are on the crystal's structure and ground state.", "The magnetic order is undecided, since the lowest states are too close to rank with confidence.", "The gap depends on the order: in r²SCAN and on the same k-points, another state, with a net moment of 1.0 μB per formula unit, has a gap that is 0.15 eV narrower.", "Without a U, the gap in r²SCAN of a compound with moments on an open d shell can be several times too narrow.", "The ground state leaves out spin–orbit coupling, which is strong on Rh, and can change or remove the moments, and with them the order and any gap."]}, "run_times": {"this_property": ["Our DFT code, r²SCAN single point with density of states (36 atoms, 48 k-points, 384-point k-mesh for the density of states, spin-polarised): 2.4 min on 16 vCPUs (Intel Xeon)."]}}